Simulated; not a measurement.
{"formula": "CoSnF6·6H2O", "space_group": "P-1", "property": "Mössbauer parameters", "of": {"nucleus": "119Sn"}, "method": {"name": "r²SCAN+rVV10", "program": "dft", "known_error": "In our tests its isomer shifts missed 27 measured ones by 0.12 mm/s on average, and its splittings were typically a quarter off, and too large for tin(II)."}, "notes": ["The parameters are for atoms at rest. Velocities are for the γ ray of 23.87 keV. They are calculated without the U, on the structure and in the magnetic order that r²SCAN+U+rVV10 gave. The splitting has the sign of eQVzz, for the excited level's tabulated quadrupole moment Q of −132 mb (Stone, IAEA, INDC(NDS)-0833, 2021).", "The hyperfine field rests on the calculated magnetic order, leaves out its orbital and dipolar parts, and isn't given as a value. At Sb in Pd₂MnSb it was 15% too large (Phys. Rev. C 13, OSTI 7362589).", "The isomer shift is against CaSnO₃ or SnO₂, from the density at the nucleus by a straight line that is fitted to the measured shifts of 27 sites. How well it ranks similar crystals hasn't been tested.", "Spin–orbit coupling is left out, which can move the gradients at and beside Sn. In our tests it moved some heavy elements' by next to nothing, and Bi's in Bi₂Se₃ by over half.", "The gradients are those of the magnetic state, whose order, uneven filling of the orbitals or slight distortion can give a site a gradient or an asymmetry that the structure's symmetry forbids.", "The remaining notes are on the crystal's structure and ground state.", "In our tests on oxides, the gap in r²SCAN with a U missed measured ones by 0.5 eV on average, and was about as often too wide as too narrow.", "r²SCAN+U+rVV10 can choose the wrong magnetic order, or give one to a crystal that really has none.", "With a U, an order of the d orbitals can distort a crystal far more than it really does."], "caution": "The crystal's structure or ground state is in some doubt; see the notes after the results.", "structure": {"cell": {"a": 6.407, "b": 6.476, "c": 6.582, "alpha": 96.93, "beta": 95.45, "gamma": 95.29}, "sites": [["Co", "1a", 0, 0, 0], ["Sn", "1h", 0.5, 0.5, 0.5], ["O", "2i", 0.0537, 0.8994, 0.6993], ["O", "2i", 0.1138, 0.2974, 0.9481], ["O", "2i", 0.3036, 0.9356, 0.1], ["H", "2i", 0.0534, 0.1775, 0.4037], ["H", "2i", 0.1682, 0.3147, 0.8175], ["H", "2i", 0.1854, 0.8383, 0.6835], ["H", "2i", 0.189, 0.4029, 0.0538], ["H", "2i", 0.3134, 0.8139, 0.1723], ["H", "2i", 0.4081, 0.0461, 0.1699], ["F", "2i", 0.2498, 0.3373, 0.5757], ["F", "2i", 0.3275, 0.573, 0.2597], ["F", "2i", 0.4303, 0.7521, 0.6684]], "relaxed_in": "r²SCAN+U+rVV10 (U = 2.3 eV on Co)", "starting_structure": "a calculated one from the Materials Project"}, "values": {"sites": {"Sn": {"isomer_shift_mm_per_s": -0.29, "quadrupole_splitting_mm_per_s": -0.02, "Vzz_1e21_V_per_m2": 0.23, "asymmetry": 0.54, "Vzz_axis": "at 30° to its shortest bond (to F)", "contact_hyperfine_field_T": null}}}, "ground_state": {"method": "r²SCAN+U+rVV10", "program": "dft", "energy_above_hull_meV_per_atom": 0, "magnetic_order": "ferromagnetic", "kind_of_order_is_decided_in_this_method": false}, "notes_on_the_results": {"notes": ["At Sn the calculation gives a contact hyperfine field of −0.3 T, counted as positive along the crystal's net spin moment.", "By Löwdin's projections, Sn's valence shell holds 0.71 s and 1.20 p electrons, of which the p orbital along the axis of Vzz holds 0.40 electrons, and the two across it 0.40 each on average. These counts move charge from anions to cations, so they compare only between sites with like neighbours, and to about 0.03 electron. In our tests an imbalance of under 0.2 electron followed the gradient poorly. In a few test crystals an s electron was worth about +3.6 mm/s of shift, and a p electron −0.4.", "The remaining notes are on the crystal's structure and ground state.", "The crystal's relaxation began in space group R-3 with 26 atoms in the primitive cell, and didn't keep that symmetry.", "The magnetic order is undecided, since the lowest states are too close to rank with confidence.", "The electrons with a U may settle in several states, and this is the lowest that a search found in this cell."]}, "run_times": {"this_property": ["r²SCAN+rVV10 single point, 2 runs (26 atoms, spin-polarised): 56 s (150 k-points) and 2.0 min (36 k-points) on 16 vCPUs (AMD EPYC).", "r²SCAN+rVV10 single point, 2 runs (26 atoms, spin-polarised): 10 s (36 k-points) and 24 s (150 k-points) on 16 vCPUs (AMD EPYC).", "r²SCAN+rVV10 single point with electric field gradients (26 atoms, 150 k-points, spin-polarised): 52 s on 16 vCPUs (AMD EPYC).", "Together these used 69 vCPU-minutes."]}}